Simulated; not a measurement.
{"formula": "MgMoO4", "space_group": "C2/m", "property": "the formation energy and the cohesive energy", "method": {"name": "the RPA on formation and cohesion, starting from the crystal as relaxed in r²SCAN", "program": "VASP 6.6.1", "as_run": ["VASP calculated the energy by the RPA, with exact exchange, on r²SCAN's orbitals, for the structure that r²SCAN relaxed, and moved no atom."], "by_quantity": ["formation energy, cohesive energy: RPA"], "in_general": "Exact exchange plus correlation in the random-phase approximation (RPA), on r²SCAN's orbitals, for the relaxed crystal, its elements and most free atoms, without vibrations. It takes metals and magnets. In our tests it missed 41 measured formation enthalpies by 0.05 eV per atom on average, and r²SCAN by 0.07. Twelve light insulators' cohesive energies were 0.1 to 0.4 eV per atom below the measurements in Goldzak et al. (2022). VASP gives the exchange and correlation energies. In a second check, our DFT code repeats them for the crystal and most elements, but no free atom. Our own scripts combine and extrapolate runs with several cutoffs, k-meshes, boxes and frozen cores.", "caveats": ["In our tests the RPA bound most nonmagnetic oxides and fluorides too weakly, usually by under 0.1 eV per atom, and at worst by about 0.2.", "The error is judged from the changes with the k-mesh and from tests against a second program. The cohesive energy's error also has an allowance for the free atoms, which is largest, and partly a guess, for an open d shell. Both errors leave out the RPA's own error.", "The RPA's orbitals, r²SCAN's and not PBEsol's, were chosen here partly because they matched measured energies and volumes slightly better, in tests that may have included this crystal."]}, "notes": ["VASP calculated the energy by the RPA, with exact exchange, on r²SCAN's orbitals, for the structure that r²SCAN relaxed, and moved no atom.", "The error is judged from the changes with the k-mesh and from tests against a second program. The cohesive energy's error also has an allowance for the free atoms, which is largest, and partly a guess, for an open d shell. Both errors leave out the RPA's own error. Between two forms of one formula the elements cancel, which usually leaves an error of 0.01 to 0.025 eV per atom. The calculations went as far as 16 k-points for MgMoO₄, with reduced cutoffs on the finest mesh."], "structure": {"cell": {"a": 10.289, "b": 9.276, "c": 7.042, "beta": 107.12}, "sites": [["Mg", "4g", 0, 0.1793, 0], ["Mg", "4i", 0.201, 0, 0.3579], ["Mo", "4h", 0, 0.2496, 0.5], ["Mo", "4i", 0.2697, 0, 0.905], ["O", "4i", 0.1407, 0, 0.0392], ["O", "4i", 0.1995, 0, 0.6453], ["O", "8j", 0.0417, 0.1527, 0.3037], ["O", "8j", 0.1343, 0.3441, 0.0282], ["O", "8j", 0.1419, 0.3555, 0.6084]], "relaxed_in": "r²SCAN", "starting_structure": "a measured one from the Crystallography Open Database"}, "values": {"formation_energy_by_the_RPA_in_eV_per_atom": -2.38, "cohesive_energy_by_the_RPA_in_eV_per_atom": 5.3}, "notes_on_the_results": {"notes": ["Formation energy by the RPA: −2.38 ± 0.03 eV per atom, from hcp Mg (space group P6_3/mmc), bcc Mo (space group Im-3m) and O₂ molecules, whose energies were found beforehand. Solid Mg and Mo are as r²SCAN+rVV10 relaxed them.", "r²SCAN itself gives a formation energy of −2.492 eV per atom. In our tests the RPA bound most nonmagnetic oxides and fluorides too weakly, usually by under 0.1 eV per atom, and at worst by about 0.2.", "Cohesive energy by the RPA: 5.30 ± 0.05 eV per atom, from free atoms, without zero-point motion. For comparison, it gives 1.37 for hcp Mg, 6.34 for bcc Mo and 2.46 for O₂ molecules, in eV per atom.", "r²SCAN itself gives a cohesive energy of 5.61 eV per atom. On the same structure as the RPA, exact exchange alone gives 2.5 eV per atom."], "on_the_method": {"uncertainty_of_the_calculation": {"formation energy": "0.03 eV per atom", "cohesive energy": "0.05 eV per atom"}}}, "run_times": {"this_calculation": ["Choice of k-meshes: 2 s on 4 vCPUs (AMD EPYC).", "VASP, r²SCAN ground state, 4 runs (24 atoms): from 95 s (2 k-points) to 10 min (6×6×6 k-mesh) on 16 vCPUs, summing to 17 min.", "VASP, RPA@r²SCAN total energy with its ground state (24 atoms, 2 k-points, 540 eV cutoff, all bands, 360 eV response cutoff): 2.1 h on 32 vCPUs (Intel Xeon).", "VASP, RPA@r²SCAN total energy at reduced cutoffs with its ground state (24 atoms, 2 k-points, 400 eV cutoff, bands to 220 eV, 150 eV response cutoff): 6.7 min on 16 vCPUs (Intel Xeon).", "VASP, RPA@r²SCAN total energy at reduced cutoffs with its ground state, 2 runs (24 atoms, 400 eV cutoff, bands to 220 eV, 150 eV response cutoff): 41 min (2×2×2 k-mesh) and 1.8 h (16 k-points) on 32 vCPUs (AMD EPYC).", "Together these used 155 vCPU-hours."]}}